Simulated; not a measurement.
{"formula": "Zn4MnOS4", "space_group": "Cm", "property": "lattice thermal conductivity", "of": {"temperature_K": 300}, "method": {"name": "the phonons' Boltzmann equation with three-phonon, four-phonon and isotope scattering but none by spins, and wave-like tunnelling between branches, on forces from r²SCAN", "program": "The DFT code, phono3py 4.13 and FourPhonon 1.3, with our own scripts for the force constants", "known_error": "In our test of r²SCAN near 300 K on 44 crystals that are bonded in three dimensions, it lay typically 13% above single crystals' measured values and 50% above polycrystals', and one in ten was off by a factor of 2. None of those was a metal or a magnet, or held hydrogen."}, "notes": ["The conductivity is a mean over directions, for the perfect lattice as it is at 0 K, whether or not that survives to this temperature.", "The force constants were fitted to the forces in 70 randomly displaced supercells, with Born charges found by perturbation theory with PBEsol+U, on the crystal as relaxed in that, with a U of 3.9 eV on Mn.", "The strongest bonds set the cubic forces' share, which says little of a loosely held atom.", "The carriers' medians are weighted by the heat that each mode carries, and that of the free path needn't be the product of the other two. These medians follow whichever modes still carry the heat, so more scattering can raise them.", "Branches are counted from the lowest at each wavevector.", "The phonons' mesh has 1,050 wavevectors, and a listed mode's share of the heat is that of all its equivalent wavevectors together. The modes nearest Γ also stand for the longer waves that the mesh misses, so their shares, and those of the lowest frequencies, depend on the mesh.", "Tunnelling between branches is in the conductivity, and is left out of the shares of the heat and of the medians.", "The crystal is taken as perfectly ordered, and any mixing of its elements on one kind of site, as in a solid solution, would usually lower the conductivity, and greatly if their masses differ widely.", "An element's sites are numbered in the order in which the structure lists them.", "The heat capacity and the diffusivity too are the vibrations' alone.", "Wavevectors q are in the reciprocal axes of the conventional cell.", "The remaining notes are on the crystal's structure and ground state.", "r²SCAN can choose the wrong magnetic order, or give one to a crystal that really has none."], "caution": "The crystal's structure or ground state is in some doubt; see the notes after the results.", "structure": {"cell": {"a": 12.325, "b": 3.707, "c": 9.156, "beta": 120.44}, "sites": [["Zn", "2a", 0, 0, 0], ["Zn", "2a", 0.1848, 0, 0.752], ["Zn", "2a", 0.372, 0, 0.5915], ["Zn", "2a", 0.6198, 0, 0.4305], ["Mn", "2a", 0.805, 0, 0.1882], ["O", "2a", 0.1954, 0, 0.5416], ["S", "2a", 0.4103, 0, 0.3638], ["S", "2a", 0.6026, 0, 0.1642], ["S", "2a", 0.7879, 0, 0.9163], ["S", "2a", 0.989, 0, 0.7397]], "relaxed_in": "r²SCAN", "starting_structure": "a calculated one, made by putting other elements into a structure from the Materials Project or the Crystallography Open Database and relaxing it with the learned potential PET-OMat"}, "values": {"conductivity_W_per_m_K": 11, "conductivity_by_axis_W_per_m_K": {"a": 12, "b": 11, "c": 11}, "principal_conductivities_W_per_m_K": [10, 11, 12], "isotopically_pure_conductivity_W_per_m_K": 11, "conductivity_in_100_nm_grains_W_per_m_K": 5.1, "conductivity_by_axis_within_one_100_nm_grain_W_per_m_K": {"a": 5.1, "b": 5.7, "c": 4.8}, "frequency_below_which_heat_is_carried_in_100_nm_grains_cm-1": {"50%": 62, "90%": 140}, "percent_of_heat_by_the_lowest_three_branches_in_100_nm_grains": 70, "lattice_thermal_diffusivity_mm2_per_s": 5.4, "isochoric_heat_capacity_MJ_per_m3_K": 2.04, "heat_carriers": {"median_free_path_nm": 140, "median_speed_km_per_s": 2.8, "median_lifetime_ps": 49, "percent_of_heat_capacity_that_carries_half_the_heat": 0.69}, "frequency_below_which_heat_is_carried_cm-1": {"50%": 47, "90%": 94}, "percent_of_heat_by_frequency_cm-1": {"0 to 20": 9, "20 to 40": 31, "40 to 60": 29, "60 to 80": 19, "80 to 100": 4, "100 to 120": 2, "120 to 140": 3, "over 140": 5}, "percent_of_heat_by_branch": {"1": 30, "2": 31, "3": 24, "4": 3, "5": 1, "6": 1, "7 to 30": 11}, "modes_that_carry_the_most_heat": [{"branch": 3, "at": "q = (1/5, 0, 0)", "equivalent_wavevectors": 2, "frequency_cm-1": 35, "speed_km_per_s": 5.7, "lifetime_ps": 120, "percent_of_heat": 2.8}, {"branch": 3, "at": "q = (1/5, 0, −1/7)", "equivalent_wavevectors": 2, "frequency_cm-1": 34, "speed_km_per_s": 5.5, "lifetime_ps": 110, "percent_of_heat": 2.4}, {"branch": 3, "at": "q = (0, 0, 1/7)", "equivalent_wavevectors": 2, "frequency_cm-1": 33, "speed_km_per_s": 5.6, "lifetime_ps": 96, "percent_of_heat": 2.1}, {"branch": 3, "at": "q = (1/5, 1/15, 0)", "equivalent_wavevectors": 4, "frequency_cm-1": 48, "speed_km_per_s": 5.4, "lifetime_ps": 52, "percent_of_heat": 1.9}, {"branch": 3, "at": "q = (1/5, 1/15, −1/7)", "equivalent_wavevectors": 4, "frequency_cm-1": 43, "speed_km_per_s": 4.9, "lifetime_ps": 57, "percent_of_heat": 1.8}, {"branch": 1, "at": "q = (1/5, 1/15, −1/7)", "equivalent_wavevectors": 4, "frequency_cm-1": 26, "speed_km_per_s": 3.0, "lifetime_ps": 150, "percent_of_heat": 1.7}, {"branch": 3, "at": "q = (0, 1/15, 1/7)", "equivalent_wavevectors": 4, "frequency_cm-1": 48, "speed_km_per_s": 5.4, "lifetime_ps": 47, "percent_of_heat": 1.7}, {"branch": 2, "at": "q = (0, 0, 1/7)", "equivalent_wavevectors": 2, "frequency_cm-1": 17, "speed_km_per_s": 3.0, "lifetime_ps": 270, "percent_of_heat": 1.6}], "heat_capacity_weighted_anharmonic_linewidth_percent_of_frequency": 2.4, "cubic_forces_at_classical_thermal_displacements_percent_of_harmonic": 21, "four_phonon_percent_of_heat_carrying_phonons_scattering": 12, "tunnelling_percent_of_conductivity": 2}, "ground_state": {"method": "r²SCAN", "program": "dft", "energy_above_hull_meV_per_atom": 91, "magnetic_order": "antiferromagnetic"}, "notes_on_the_results": {"notes": ["The direction of the lowest principal value lies 13° from the normal to a and b.", "The forces are those of the antiferromagnetic state that was calculated, at 0 K. Its spins then have less symmetry than the crystal, so the fit averages the force constants over their domains, and misses the harmonic forces by 0.6%. Heat that the spins carry is left out, and so is their scattering of phonons. That scattering would lower the lattice's part, above all where the spins are disordered. In our test at 300 K, MnF₂, MnO and MnTe, and NiO and Fe₂O₃ with a U, came out at 0.7 to 1.4 times their measured conductivities, but Cr₂O₃ at 3.4 times.", "The conductivity would be 15% higher without four-phonon scattering, and unchanged in the relaxation-time approximation.", "Our own correction for the longest sound waves, which phono3py's mesh samples poorly, gives 13% of the conductivity.", "The grains' walls are taken to scatter every phonon. The conductivity in grains includes 0.21 W/(m K) of tunnelling, which was calculated again with the walls' scattering added to the modes' widths. The values by axis within one grain include tunnelling.", "By the fitted force constants, the lowest optical mode at Γ is 75 cm⁻¹, moving the atoms mostly along b, with 65% of its kinetic energy on Zn (56% on Zn1), 23% on S (17% on S2) and 11% on Mn; and the lowest mode of the waves that double the cell, at q = (0, 0, 1/2), is 48 cm⁻¹, moving the atoms mostly along b, with 67% of its kinetic energy on Zn (23% on Zn3 and 22% on Zn4) and 22% on S. A mode can be low because its atoms are heavy, so these shares needn't show which atom is held most loosely.", "A separate calculation of its harmonic spectrum, by frozen waves, found no imaginary mode at its own wavevectors.", "The remaining notes are on the crystal's structure and ground state.", "Without a U, the gap in r²SCAN of a compound with moments on an open d shell can be several times too narrow."]}, "run_times": {"this_property": ["Drawing of randomly displaced supercells: 2 s on 4 vCPUs (AMD EPYC).", "r²SCAN single point, 74 runs (spin-polarised): from 9 s (60 atoms, 4 k-points) to 2.9 min (100 atoms, 12 k-points) on 16 vCPUs, summing to 50 min.", "PBEsol+U single point, 2 runs (20 atoms, spin-polarised): 13 s (36 k-points) and 23 s (120 k-points) on 16 vCPUs (AMD EPYC).", "PBEsol+U relaxation (20 atoms, 36 k-points, spin-polarised, 5 steps): 21 s on 16 vCPUs (AMD EPYC).", "PBEsol+U single point with band energies, 2 runs (20 atoms, 120 k-points, spin-polarised): 26 s (bands at 7 k-points) and 63 s (bands at 144 k-points) on 16 vCPUs.", "PBEsol+U DFPT permittivity and Born charges with their ground state (20 atoms, 80 k-points, further k-points of its own for the field's response, spin-polarised): 4.2 min on 16 vCPUs (AMD EPYC).", "phono3py and FourPhonon, phonon Boltzmann transport with three-phonon scattering and randomly sampled four-phonon processes, after a fit of force constants to given forces (10 atoms, 1,050 three-phonon q-points): 8.2 min on 16 vCPUs (AMD EPYC).", "Together these used 17 vCPU-hours."]}}